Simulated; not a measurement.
{"fragment": "Si2Cl6", "formula": "Si2Cl6", "covered_by": "Nb*, 26 in the cell, or 16.9 a nm²", "face": "NbSi₂(10-12)", "about": "Part of a network of reactions for the thermal atomic layer deposition of NbSi2 on itself. The slab was cut from the crystal at rev-vdW-DF2's lattice (a = 4.810, c = 6.607 Å), and is 7.6 Å thick, with its lowest 52% of atoms held and Si outermost. In rev-vdW-DF2 it had the lowest surface energy, by only 1 to 3%, of 24 endings of 6 low-index faces that aren't polar, each in its smallest cell, at chemical potentials midway between those of the film's equilibria with its two neighbouring solids. In rev-vdW-DF2's tests of this slab with Cl, CO and an adatom, a finer k-mesh than the energies' moved an energy of adsorption by up to 0.006 eV (0.5%), a wider cell (where the site was the same) by 0.01 eV (1.0%), and more held layers by 0.03 eV (2.5%), where the percentages are of those energies' mean size.", "method": "Plane-wave PAW DFT in our DFT code. rev-vdW-DF2 made the structures and vibrations, from starts that learned potentials proposed, and r²SCAN+rVV10, optB88-vdW and RPBE are single points on those structures. optB88-vdW is close kin to rev-vdW-DF2, so their agreement shows little. RPBE has no dispersion, so it binds large fragments too weakly, to the slab and to each other. A star marks what is adsorbed. Energies are electronic, with no zero-point energy unless they say so. PET-MAD ran with D3 dispersion. The slab is Nb27Si60, with its lowest 45 atoms held, in a cell of 1.53 nm² by 30 Å, with a dipole correction. Its k-mesh is 2×2 shifted for structures and 3×3 shifted for energies, which are extrapolated from a Gaussian smearing of 0.2 eV. Each energy had a search for lower electronic states. rev-vdW-DF2's also tested for a magnet, and the other methods have spin only where it found one. In a bond or a structure the slab's atoms are marked (s) and the layer's (l), and z is from the slab's highest atom under the layer alone. Atoms count as bonded within 1.22 times the sum of their covalent radii plus 0.1 Å, and hollows of different stacking aren't told apart. The layer serves as the surface. Its atoms stay near their places in the lowest arrangement found in which all touch the slab, and none of the slab's moves by over about 1.8 Å. Each energy is taken against that layer alone. Whatever the equation names is added to the whole layer. Whether such a layer would form, or last at a process's temperature, isn't tested here.", "the_layer_alone_in_rev-vdW-DF2": {"copies_by_their_bonds": {"Nb to 1 Si": 9, "Nb to 1 Nb and 2 Si": 4, "Nb to 2 Nb and 5 Si": 3, "Nb to 1 Nb and 3 Si": 3, "Nb to 3 Nb and 4 Si": 3, "Nb to 2 Nb and 3 Si": 2, "Nb to 1 Nb and 1 Si": 1, "Nb to 2 Nb and 4 Si": 1}, "contacts_of_bonding_length_between_copies": {"Nb–Nb": 82}, "it_rebuilds_the_face": "It moves atoms of the slab by up to about 1.8 Å."}, "known_errors": ["Against 9 binding energies of H, O and small molecules on Ru, Rh and Ir, derived from measurements, the mean absolute error was 0.33 eV (29% of the mean size) in rev-vdW-DF2, 0.49 (43%) in r²SCAN+rVV10, 0.33 (29%) in optB88-vdW and 0.29 (25%) in RPBE. In rev-vdW-DF2, all of them were too strong. RPBE's error is mostly that of NH₃ and two alkanes, which it binds too weakly or not at all. In rev-vdW-DF2, 7 differences between them of over 0.2 eV (0.61 on average) were 25% off, and 100% had the right sign. So rev-vdW-DF2 missed our pass mark (0.2 eV and 25%, with differences under 50% off and 85% right in sign). Trends between faces are barely tested. No measured case had a halogen, a precursor or a large ligand, or was on Mo or a compound.", "That check is of clean faces. Among spectators only two values were checked, water's binding among O on Ru and CO's barrier to burning among O on Rh (with 0.44 of a layer, against the measured 0.5), and the mean absolute error was 0.18 eV (20% of the mean size) in rev-vdW-DF2, 0.33 (37%) in r²SCAN+rVV10, 0.18 (21%) in optB88-vdW and 0.27 (30%) in RPBE. These are too few for a pass.", "A lower arrangement may exist. A fragment that is no step's reactant has seldom had such a start.", "Of 161 random states and tops on covered faces, a search twice as long from another seed found one lower by over 0.1 eV for 29 (18%), by 1.12 eV at most, and only a higher one for 25. It found one for 1 of the 2 that had none.", "In 14 random cases with no spin in the narrower cells, VASP's r²SCAN+rVV10 gave the saddles' heights over their two ends within 0.008 eV of this program's on average (1.0% of their mean size), and 0.04 eV at worst."], "search": "The learned potential PET-MAD relaxed 112 starts, and then 96 changes to the lowest. The starts brought the free molecule down onto the layer, so a lower form may lie behind a barrier. Another learned potential relaxed the lowest again, with more starts. DFT relaxed 5 of the proposed structures.", "outcome": "No minimum was found in which it and the layer both stay whole. In rev-vdW-DF2 the lowest of the starts that broke gave SiCl* + 5 Cl* + Si*.", "run_times": ["a search for a fragment's layers with the learned potential PET-MAD (117 atoms): 2,998 s on 16 vCPUs (AMD EPYC).", "anneals by molecular dynamics, and relaxations with a learned potential, and not DFT (113 atoms): 100 s on one shared H100.", "relaxations with a learned potential, and not DFT, 2 runs (113 to 121 atoms): 2 to 50 s each on one shared H100.", "rev-vdW-DF2 relaxation of a slab in our DFT code, 9 runs (113 to 121 atoms): 235 to 1,338 s each on 16 vCPUs (AMD EPYC, Intel Xeon).", "rev-vdW-DF2 single point on a slab in our DFT code, with a search for lower electronic states, 3 runs (113 atoms): 52 to 1,480 s each on 16 vCPUs (AMD EPYC, Intel Xeon).", "a search for a fragment's poses with the learned potential PET-MAD (121 atoms): 1,946 s on 16 vCPUs (AMD EPYC).", "r²SCAN+rVV10 single point on a slab in our DFT code, with a search for lower electronic states (113 atoms): 257 s on 16 vCPUs (AMD EPYC).", "optB88-vdW single point on a slab in our DFT code, with a search for lower electronic states (113 atoms): 126 s on 16 vCPUs (Intel Xeon).", "RPBE single point on a slab in our DFT code, with a search for lower electronic states (113 atoms): 78 s on 16 vCPUs (AMD EPYC)."]}